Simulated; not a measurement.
{"film": "Mo", "face": "Mo(110)", "precursor": "MoBr4", "co_reactants": ["NH3"], "about": "A calculated cycle of thermal atomic layer deposition (ALD), in growth on one face of the film itself, so it says nothing of nucleation on another material. Its values are calculated, and use a measurement only where they say so. The precursor and the process may never have been tried, and volatility wasn't calculated. * marks an adsorbed species, (g) a gas and (s) a solid. Formulas show which atoms are joined, and no multiple bonds.", "caveat": "In rev-vdW-DF2's tests of this slab with Cl, CO and an adatom, a finer k-mesh than the energies' moved an energy of adsorption by up to 0.03 eV (1.5%), a wider cell (where the site was the same) by 0.02 eV (0.8%), and more held layers by 0.02 eV (0.9%), where the percentages are of those energies' mean size.", "series": ["Thermal ALD on Mo(110) with NH3, in which the metal's precursor changes", "Thermal ALD on Mo(110) from MoBr4, in which the co-reactant changes", "Thermal ALD from MoBr4 and NH3, in which the film or its face changes"], "conditions": "MoBr4 at 10 Pa for 2 s, then NH3 at 100 Pa for 10 s, each followed by 5 s in vacuum.", "method": {"slab": "The slab was cut from the crystal at rev-vdW-DF2's lattice (a = 3.149 Å), and is 6.7 Å thick, with its lowest 50% of atoms held.", "dft": "Plane-wave PAW DFT in our DFT code. Each adsorbed fragment and each step was calculated alone on a slab about 11 to 14 Å wide. Learned potentials proposed poses and paths, and rev-vdW-DF2 gave the structures and the adsorbates' harmonic vibrations. r²SCAN+rVV10, optB88-vdW and RPBE are single points on those. optB88-vdW is close kin to rev-vdW-DF2, so their agreement shows little. RPBE has no dispersion, and can leave a molecule unbound on those structures, which acts as a false barrier to its landing, so its kinetics means little for bulky precursors.", "network": "The steps were listed by rule: the loss of each ligand, the scissions of small fragments, chosen transfers of H and of ligands, and the ways to volatile products. A step outside that list may be faster. A metal complex or silane that any of our cycles doses is taken only in the pose in which it lands, even where a step makes it on the face. Some have a form that is lower by 0.2 to about 2 eV, so such a step can be far too slow.", "rates": "Harmonic transition-state theory, on the adsorbates' own modes less a saddle's lowest, with those under 50 cm⁻¹ raised to that, and ideal gases with their full entropy. There's no tunnelling, and equivalent paths count once. Diffusion and a molecule's landing in its adsorbed state are assumed to have no barrier. An atom joins or leaves a solid, with no barrier, as a bare adatom. On a flat face a lone one usually lies well above the solid, so the last ligand may leave more easily at a real step or island. A metal atom can also do so with one of the face's O, as at a kink, and in a further run with one halogen. Either can give etching, which may or may not be real. Where DFT's layers of a compound film's own elements, or of Al or Zn, gather into islands, atoms also pass straight between those and the solids, which can speed etching as well as growth, though a step's values are a lone adatom's. Other atoms first have to leave theirs.", "simulation": "Our own mean-field rate equations, with 15 sites a nm² and nothing fitted to measurements, ran from the clean face for up to 100 cycles. Residues can go on building up for thousands, so even a growth that isn't marked as still changing may later fall, or stop. By-products never return, one with a metal, Si or B but no C or H leaves no faster than its vapour pressure in that functional allows (where it isn't also a reactant, and the calculated solids and 100 Pa of O2 can make it up; RPBE's is often many powers of ten above the others', and can give false etching), and the face keeps its structure. In a cycle, residues stay on top and block the face, and a solid that their chemical potentials favour is only noted. The precursor was also run by itself, on the steps that all its cycles on this face share, and once more with its metal's carbides, nitrides, oxides and phosphides free to grow and one atomic layer of the film within reach. Any carbon of its own can also become graphite, with no barrier, in a third such run, and in no other. In those three its own O, and its N except on a nitride, are crowded as its other fragments are. No other solid has a surface of its own, so the model can miss the growth of an oxide that ends a real window. The cycles ended sooner only where they repeated exactly, or were very slow to integrate. Any others are marked as still changing if their deposit varied by over 5% plus 0.005 atoms a nm² in the last 30, unless they swing. A swing's mean can depend on the time steps. Bare foreign adatoms that are under 1e-20 a site name no solid, unless the face also holds islands of them, or bare carbon chains.", "crowding": "A fragment's binding weakens as in DFT's layers of it, or of one with the same two or more atoms other than H, and steeply beyond the densest, which a small cell can make too sharp for a large ligand. Any other, and NH3, is raised by the layer's spreading pressure times its van der Waals footprint, and if it's volatile by at most its binding. Any attraction in DFT's layers is left out, unless single atoms gather into islands. A gas with a calculated vapour pressure counts as volatile above 1e-4 Pa, a sharp switch that can itself start or stop the growth. Only this cycle's own layers lend their curves, so another cycle on this face may crowd the same fragment differently. A molecule that may lie on top of the layer takes almost no room, so one that evaporates slowly can pile up past a layer. A metal complex's saddle is raised as its reactants are, and any other by the mean of its two sides. There are no hydrogen bonds between unlike species, so NH3 and H2O are hindered too much. In 5678 of our rev-vdW-DF2 calculations of a fragment or a saddle in a layer of another, made after this rule was chosen, the mean rise was 0.52 eV, and 0.80 eV by this rule, whose mean error was 0.50 eV (77% of the rises' mean size). 40% of those layers were of O, CO, Cl or F, and 75% on pure metals. A full layer can jam, since a step's products need their whole size in it, which can give a false lack of growth. Growth can be very sensitive to those sizes: making one residue 7% smaller cut one cycle's a hundredfold, and giving fragments that differ only in H their own sizes, in place of one, moved some onsets by over 200 K, in several functionals alike. The model also assumes that H crowds only H, that bare metal atoms crowd only each other, that a co-reactant's own O, N, halogen, Si, B, Al or Zn species crowd only each other (but for O beside a halide or oxide precursor), and that all the rest crowd each other. In DFT's layers those groups do crowd each other. The assumption stands in for a real layer's defects and for reactions on top of it, so the groups' amounts can add up to more than a real face holds. One further run has a single group."}, "checks_against_measurements": ["This model missed our pass mark against published processes (70% of each outcome right, and temperatures within 50 K, better than guessing their median and 75% in order). So did an earlier version, whose cases guided its changes. It ran at its own doses, on flat faces, and is fitted to no case, but wasn't built blind to any. Growth counted, self-limited or not, at any temperature that the paper tried, unless one foreign solid stayed favoured. The figures are rev-vdW-DF2's. Its new cases are too few for a pass. Of 6 processes that grew the metal, it grew it in 3, but all of those are just old cases with one more dose. In 6 that grew an oxide or a nitride, it grew no metal, but nothing else either. For 7 precursors, its temperatures of decomposition were a mean 219 K from the published ones (42% of the absolute temperature; +162 K with its sign), or 120 K (23%; +40 K) if their carbon can become graphite, against 85 K for guessing their median. Many of the published ones are only upper bounds, and one is disputed. On the old cases, which are no test of the changes, it grew the metal in 19 of the 24 that did (RPBE in 4, and rev-vdW-DF2 in 2 if every adsorbate crowds every other), and wrongly in 3 of the 11 that didn't. It was off by 78 K (16%; +58 K) in 18 lowest reported temperatures of growth, against 47 K for guessing, and by 267 K (50%; +255 K) in 8 of decomposition, or 126 K (24%; +37 K) with graphite, against 86 K. Temperatures outside 50 to 650 °C count as those ends, and without graphite 9 of the 15 precursors didn't decompose below 650 °C. Most of the processes that grew the metal burn the ligands of Ru, Rh or Ir, and none confirms the model's growth from a chloride, or of a silicide or an aluminide.", "Against the tabulated enthalpies of 26 whole reactions of 12 precursors (halides, carbonyls and RuO₄), for each molecule of precursor, the mean absolute error was 1.57 eV (47% of the mean size) in rev-vdW-DF2, 1.59 (47%) in r²SCAN+rVV10, 1.94 (57%) in optB88-vdW and 1.76 (52%) in RPBE. Every one was too far uphill in every method, so the methods' spread doesn't show this error. VASP repeated three of them in all but RPBE, and was a further 0.05 to 0.36 eV uphill (2% to 13% of the error). In rev-vdW-DF2, 93 differences between them of over 0.3 eV (5.1 on average) were 15% off, and 95% had the right sign. So rev-vdW-DF2 missed our pass mark (0.5 eV and 15%). For 3 that burn two precursors' ligands, the mean absolute error was 5.53 eV (8.9% of the mean size) in rev-vdW-DF2, 4.46 (7.1%) in r²SCAN+rVV10, 5.67 (9.1%) in optB88-vdW and 4.88 (7.8%) in RPBE. So rev-vdW-DF2 missed our pass mark (the same).", "Against 15 barriers of small molecules on Ru, Rh, Ir and NiAl, derived from measurements (three are those of functionals that match molecular beams, one of them RPBE), the mean absolute error was 0.41 eV (46% of the mean size) in rev-vdW-DF2, 0.50 (55%) in r²SCAN+rVV10, 0.35 (39%) in optB88-vdW and 0.16 (18%) in RPBE. On average rev-vdW-DF2 put the 7 from the gas 0.56 eV (77%) too low, the 5 splittings on the surface 0.29 eV (31%) too low and the 3 recombinations 0.28 eV (22%) too high. In rev-vdW-DF2, 29 differences between them of over 0.2 eV (0.87 on average) were 58% off, and 86% had the right sign. So rev-vdW-DF2 missed our pass mark (0.2 eV and 25%, with differences under 50% off and 85% right in sign). RPBE met it. Trends between faces are barely tested. No measured case had a halogen, a precursor or a large ligand, or was on Mo or a silicide.", "Against 9 binding energies of H, O and small molecules on Ru, Rh and Ir, derived from measurements, the mean absolute error was 0.33 eV (29% of the mean size) in rev-vdW-DF2, 0.49 (43%) in r²SCAN+rVV10, 0.33 (29%) in optB88-vdW and 0.29 (25%) in RPBE. In rev-vdW-DF2, all of them were too strong. RPBE's error is mostly that of NH₃ and two alkanes, which it binds too weakly or not at all. In rev-vdW-DF2, 7 differences between them of over 0.2 eV (0.61 on average) were 25% off, and 100% had the right sign. So rev-vdW-DF2 missed our pass mark (0.2 eV and 25%, with differences under 50% off and 85% right in sign). Trends between faces are barely tested. No measured case had a halogen, a precursor or a large ligand, or was on Mo or a compound."], "this_network": {"fragments": 20, "steps": {"with a saddle": 21, "with no saddle on their lowest proposed path": 2, "with an estimated top": 3, "dropped, since a fragment of theirs falls apart by itself": 2, "left out for want of a value": 1}, "layers": 6, "left_out": ["NH3* + Br* → NH2* + HBr*"]}, "how_steps_are_given": "Each functional's list is the reaction energy and the barrier (electronic, in eV), and log10 of the rate constant per second at 200, 300 and 400 °C. All are for the bare face, and count from reactants that lie apart, so crowding changes them. A rate is the constant times each reactant's coverage, and a landing's is for one site at its dose's pressure. The bonds and the prefactor are rev-vdW-DF2's, and the prefactor goes with the electronic barrier at 300 °C. The lists of fastest steps rank only scissions, chosen transfers and desorption, and not additions or most other reverse steps, which may be faster.", "cycle": {"simulation": "rev-vdW-DF2's at 400 °C", "outcome": "no growth of Mo, with solid MoN favoured", "route": "A closed route for one unit of film, which doesn't run at any useful rate. It's pieced together from the commonest steps in any of that simulation's cycles, with a preference for taking up a co-reactant and for ordinary by-products.", "net": {"reaction": "MoBr4(g) + 4/3 NH3(g) → Mo(s) + 2/3 N2(g) + 4 HBr(g)", "electronic energy, and free energy at 200, 300 and 400 °C with each gas at 1 bar, in eV": {"rev-vdW-DF2": [1.94, 0.16, -0.12, -0.4], "r²SCAN+rVV10": [2.55, 0.77, 0.49, 0.21], "optB88-vdW": [2.2, 0.41, 0.13, -0.14], "RPBE": [2.12, 0.33, 0.05, -0.22]}, "agreement": "The functionals disagree on the sign at 300 °C, where they differ by up to 0.61 eV, or 309% of its mean size.", "by_other_methods": {"about": "Enthalpy at 298 K, partly from measurement. The gases and the solid's free atoms are in each method, in Gaussians, with rev-vdW-DF2's vibrations. The atoms condense by their elements' measured enthalpies of sublimation (CRC Handbook, 2000), and a compound forms from its elements in rev-vdW-DF2. It has no spin–orbit coupling, whose lowering of a heavy atom would put deposition further downhill. No rate or simulation uses it. Against the tabulated enthalpies of 12 reductions of gaseous halides and oxides by H₂, the mean absolute error was 0.46 eV (20% of the mean size) in ωB97M-V, 0.55 (23%) in ωB97M(2) and 0.35 (15%) in CCSD(T). So ωB97M-V missed our pass mark (0.5 eV and 15%). On the 26 reactions by which the slabs' methods were checked, the mean absolute error was 0.72 eV (21% of the mean size) in ωB97M-V, 0.85 (25%) in ωB97M(2) and 0.32 (9.4%) in CCSD(T). On the 3 that burn ligands, the mean absolute error was 1.68 eV (2.7% of the mean size) in ωB97M-V, 1.68 (2.7%) in ωB97M(2) and 0.32 (2.1%) in CCSD(T) (on the 1 that gave a value). No scored case had Rh or Ir.", "enthalpy_at_25_°C_eV": {"CCSD(T)": 0.48, "ωB97M-V": 0.45, "ωB97M(2)": 0.83}}}, "doses": [{"dose": "MoBr4", "sum": "MoBr4(g) → Mo(s) + 4 Br*", "steps": [{"step": "MoBr4(g) → MoBr4*", "rev-vdW-DF2": [-6.38, 0.0, 3.6, 3.6, 3.5], "r²SCAN+rVV10": [-6.63, 0.0, 3.6, 3.6, 3.5], "optB88-vdW": [-6.23, 0.0, 3.6, 3.6, 3.5], "RPBE": [-4.08, 0.0, 3.6, 3.6, 3.5]}, {"step": "MoBr4* → MoBr2* + 2 Br*, with no saddle by assumption", "note": "Many starts of MoBr4* fell apart as they relaxed on the learned potential PET-MAD, so the simulation lets it split and rejoin with no saddle, beside any path that has one. DFT didn't test that.", "reaction_energy_eV": {"rev-vdW-DF2": -0.76, "r²SCAN+rVV10": -0.69, "optB88-vdW": -0.8, "RPBE": -1.07}}, {"step": "MoBr2* → MoBr* + Br*", "rev-vdW-DF2": [-0.09, 0.23, 10.0, 10.5, 10.8], "r²SCAN+rVV10": [-0.15, 0.16, 10.8, 11.1, 11.3], "optB88-vdW": [-0.06, 0.29, 9.4, 9.9, 10.3], "RPBE": [-0.02, 0.43, 7.9, 8.7, 9.3], "bonds_at_the_saddle": "Mo–Br 3.33 Å", "log10_prefactor": 12.5}, {"step": "MoBr* → Mo* + Br*", "note": "Its lowest proposed path had no saddle. Any further barrier is the height of a pose on that path over the lowest one.", "rev-vdW-DF2": [-0.31, 0.0, 13.0, 13.1, 13.1], "r²SCAN+rVV10": [-0.32, 0.0, 13.0, 13.1, 13.1], "optB88-vdW": [-0.29, 0.0, 13.0, 13.1, 13.1], "RPBE": [-0.22, 0.0, 12.9, 12.8, 12.7], "log10_prefactor": 13.1}, {"step": "Mo* → Mo(s)", "reaction_energy_eV": {"rev-vdW-DF2": -1.12, "r²SCAN+rVV10": -1.18, "optB88-vdW": -1.03, "RPBE": -0.99}}]}, {"dose": "NH3", "sum": "4/3 NH3(g) + 4 Br* → 2/3 N2(g) + 4 HBr(g)", "steps": [{"step": "NH3(g) → NH3*", "times": "4/3", "rev-vdW-DF2": [-1.12, 0.0, 5.3, 5.2, 5.2], "r²SCAN+rVV10": [-1.21, 0.0, 5.3, 5.2, 5.2], "optB88-vdW": [-1.12, 0.0, 5.3, 5.2, 5.2], "RPBE": [-0.67, 0.0, 5.3, 5.2, 5.2]}, {"step": "NH3* → NH2* + H*", "times": "4/3", "rev-vdW-DF2": [-0.83, 0.76, 5.8, 6.9, 7.7], "r²SCAN+rVV10": [-0.9, 0.78, 5.7, 6.8, 7.6], "optB88-vdW": [-0.82, 0.82, 5.2, 6.4, 7.3], "RPBE": [-0.65, 0.92, 4.1, 5.5, 6.5], "bonds_at_the_saddle": "N–H 1.33 Å", "log10_prefactor": 13.6}, {"step": "NH2* → NH* + H*", "times": "4/3", "rev-vdW-DF2": [-0.92, 0.52, 9.3, 10.0, 10.5], "r²SCAN+rVV10": [-1.03, 0.5, 9.5, 10.1, 10.6], "optB88-vdW": [-0.89, 0.59, 8.5, 9.3, 9.9], "RPBE": [-0.81, 0.62, 8.2, 9.1, 9.7], "bonds_at_the_saddle": "N–H 1.27 Å", "log10_prefactor": 14.5}, {"step": "NH* → H* + N*", "times": "4/3", "rev-vdW-DF2": [-0.2, 1.16, 2.6, 4.5, 5.9], "r²SCAN+rVV10": [-0.25, 1.21, 2.1, 4.1, 5.5], "optB88-vdW": [-0.2, 1.22, 2.0, 4.0, 5.4], "RPBE": [-0.2, 1.19, 2.4, 4.3, 5.7], "bonds_at_the_saddle": "N–H 1.30 Å", "log10_prefactor": 14.8}, {"step": "Br* + H* → HBr*", "times": "4", "rev-vdW-DF2": [2.56, 2.64, -13.7, -8.8, -5.3], "r²SCAN+rVV10": [2.78, 2.86, -16.1, -10.8, -7.0], "optB88-vdW": [2.56, 2.62, -13.5, -8.6, -5.2], "RPBE": [2.48, 2.48, -12.5, -7.8, -4.5], "bonds_at_the_saddle": "Br–H 1.47 Å", "log10_prefactor": 14.4}, {"step": "HBr* → HBr(g)", "times": "4", "rev-vdW-DF2": [0.52, 0.52, 9.7, 10.5, 11.1], "r²SCAN+rVV10": [0.58, 0.58, 9.0, 9.9, 10.6], "optB88-vdW": [0.5, 0.5, 9.8, 10.6, 11.2], "RPBE": [-0.05, 0.0, 13.0, 13.1, 13.1], "log10_prefactor": 15.1}, {"step": "2 N* → N2*", "times": "2/3", "rev-vdW-DF2": [1.97, 2.59, -13.7, -8.9, -5.6], "r²SCAN+rVV10": [2.1, 2.78, -15.8, -10.7, -7.0], "optB88-vdW": [2.07, 2.63, -14.1, -9.3, -5.8], "RPBE": [2.01, 2.6, -13.8, -9.0, -5.6], "bonds_at_the_saddle": "N–N 1.82 Å", "log10_prefactor": 13.8}, {"step": "N2* → N2(g)", "times": "2/3", "rev-vdW-DF2": [1.61, 1.61, -0.6, 2.4, 4.4], "r²SCAN+rVV10": [1.8, 1.8, -2.6, 0.7, 3.0], "optB88-vdW": [1.5, 1.5, 0.6, 3.3, 5.2], "RPBE": [0.78, 0.78, 8.3, 9.7, 10.6], "log10_prefactor": 16.5}]}]}, "competing_reactions": {"fastest_steps_of_each_reactant_and_ligand": {"MoBr4*": [{"step": "MoBr4* → MoBr2* + 2 Br*, with no saddle by assumption", "values": "as above"}, {"step": "MoBr4* → MoBr* + 3 Br*", "note": "Its top isn't a converged saddle, but is held where a learned potential's was. In DFT further bonds parted beyond its top. No minimum was found for MoBr3*, whose pieces stand for it.", "rev-vdW-DF2": [-0.85, 0.0, 12.1, 12.1, 12.1], "r²SCAN+rVV10": [-0.84, 0.0, 12.2, 12.1, 12.1], "optB88-vdW": [-0.86, 0.0, 12.1, 12.1, 12.1], "RPBE": [-1.09, 0.0, 12.1, 12.1, 12.1], "log10_prefactor": 12.1}, {"step": "MoBr4* → MoBr4(g)", "rev-vdW-DF2": [6.38, 6.38, -49.0, -37.4, -29.2], "r²SCAN+rVV10": [6.63, 6.63, -51.6, -39.5, -31.0], "optB88-vdW": [6.23, 6.23, -47.4, -36.1, -28.1], "RPBE": [4.08, 4.08, -24.5, -17.1, -12.0], "log10_prefactor": 18.7}], "NH3*": [{"step": "NH3* + N* → NH2* + NH*", "rev-vdW-DF2": [-0.63, 0.58, 7.3, 8.1, 8.7], "r²SCAN+rVV10": [-0.65, 0.62, 7.0, 7.8, 8.4], "optB88-vdW": [-0.62, 0.6, 7.1, 7.9, 8.5], "RPBE": [-0.45, 0.7, 6.1, 7.1, 7.8], "bonds_at_the_saddle": "N–H 1.22 Å, N–H 1.45 Å", "log10_prefactor": 13.2}, {"step": "NH3* → NH2* + H*", "values": "as above"}, {"step": "NH3* → NH3(g)", "rev-vdW-DF2": [1.12, 1.12, 4.3, 6.2, 7.5], "r²SCAN+rVV10": [1.21, 1.21, 3.3, 5.4, 6.8], "optB88-vdW": [1.12, 1.12, 4.3, 6.2, 7.4], "RPBE": [0.67, 0.67, 9.1, 10.2, 10.8], "log10_prefactor": 16.0}]}, "the_precursor_alone": {"about": "One dose and purge of the precursor on the clean face at 400 °C, in rev-vdW-DF2's simulation.", "gases_given_off_less_taken_up_per_nm2": {"MoBr4(g)": -1.8, "Br2(g)": 0.088}, "left_on_each_nm2": {"Br*": 7.2}, "one_of_its_routes": "MoBr4(g) → Mo(s) + 4 Br*", "steps": [{"step": "MoBr4(g) → MoBr4*", "values": "as above"}, {"step": "MoBr4* → MoBr2* + 2 Br*, with no saddle by assumption", "values": "as above"}, {"step": "MoBr2* → MoBr* + Br*", "values": "as above"}, {"step": "MoBr* → Mo* + Br*", "values": "as above"}, {"step": "Mo* → Mo(s)", "values": "as above"}]}, "by_thermodynamics": {"about": "Each reactant's most favourable overall reaction by itself or with the film, whatever its rate, among the calculated solids and this network's gases, by rev-vdW-DF2's free energy at 300 °C.", "MoBr4": {"reaction": "Mo(s) + MoBr4(g) → 2 MoBr2(s)", "electronic energy, and free energy at 200, 300 and 400 °C with each gas at 1 bar, in eV": {"rev-vdW-DF2": [-2.62, -1.41, -1.17, -0.94], "r²SCAN+rVV10": [-2.61, -1.39, -1.16, -0.92], "optB88-vdW": [-2.76, -1.55, -1.31, -1.08], "RPBE": [-1.09, 0.12, 0.36, 0.59]}, "agreement": "The functionals disagree on the sign at 300 °C, where they differ by up to 1.67 eV, or 167% of its mean size."}, "NH3": {"reaction": "2 Mo(s) + NH3(g) → Mo2N(s) + 3/2 H2(g)", "electronic energy, and free energy at 200, 300 and 400 °C with each gas at 1 bar, in eV": {"rev-vdW-DF2": [-0.29, -0.78, -0.82, -0.86], "r²SCAN+rVV10": [-0.12, -0.61, -0.64, -0.69], "optB88-vdW": [-0.35, -0.84, -0.88, -0.92], "RPBE": [0.37, -0.12, -0.16, -0.2]}, "agreement": "The functionals agree on the sign at 300 °C, where they differ by up to 0.72 eV, or 115% of its mean size."}}, "decomposition_in_the_gas": {"method": "Single points in Gaussian bases in our DFT code, on PBE0-D3(BJ) structures, for the single steps that a search with the learned potential OrbMol-v2 found likeliest. Saddles have transition-state theory's rates, and bonds that break without one a ceiling, from rejoining at every collision. The rates are for 10 Pa of the vapour in 100 Pa of N2, and are forward ones alone, so less is lost where the products rejoin. Surfaces, chains and routes of several steps aren't counted, and can be far faster. Against 5 measured rates of silanes' and aluminium alkyls' eliminations at high pressure, the rates were off by a mean factor of 18.1 in ωB97M-V, 19.8 in PBE0-D3(BJ) and 86.0 in r²SCAN-D4. As free-energy barriers, in ωB97M-V, 8 differences between them of over 0.2 eV (0.68 on average) were 29% off, and 100% had the right sign. So ωB97M-V missed our pass mark (tenfold, with differences under 50% off and 85% right in sign). No transition metal's rate was checked, nor the slowing at low pressure. These rates aren't in the simulation.", "MoBr4": {"fastest_at_400_°C": "MoBr4 → MoBr3 + Br", "log10 of a ceiling on the calculated channels' forward rate per second at 200, 300 and 400 °C": {"ωB97M-V": [-12.1, -7.7, -4.7], "PBE0-D3(BJ)": [-14.4, -9.6, -6.3], "r²SCAN-D4": [-16.7, -11.4, -7.8], "ωB97M(2)": [-14.8, -9.8, -6.5], "CCSD(T)": [-13.7, -9.0, -5.8]}}, "NH3": {"fastest_at_400_°C": "NH3 → NH2 + H", "log10 of a ceiling on the calculated channels' forward rate per second at 200, 300 and 400 °C": {"ωB97M-V": [-38.2, -29.6, -23.6], "PBE0-D3(BJ)": [-36.8, -28.6, -22.7], "r²SCAN-D4": [-36.3, -28.1, -22.3], "ωB97M(2)": [-38.4, -29.8, -23.8], "CCSD(T)": [-37.9, -29.4, -23.5]}}}}, "simulated_growth": {"about": "Simulated every 25 °C. Growth is the metal's atoms a nm² in the last cycle, and counts from 0.15. It's unlimited, as in chemical vapour deposition, if it's over 30 or if a dose of the precursor by itself still deposits over a quarter as much after 200 to 1,900 s of it, on the shared steps, which lack any traps or routes that this cycle's add. That deposit may then still be changing, by tenfold or more. What one reactant deposits otherwise is named at about that share, and etching is a net loss of the metal. Such rates assume an endless supply of gas. Self-limited growth needn't be saturated, since the cycle may clear the residues that stop a reactant by itself. A window is where growth is self-limited, the metal's share of the deposit is within 9 at.% of the film's, the precursor doesn't go on depositing with its residues, and no foreign solid is named. One is named only if it's favoured at the end of every dose (in unlimited growth, of the precursor's), among the elements and the incomplete set of compounds, nearly all binary, that were calculated. The face also has to hold over one atom a nm² of each of its foreign elements, even if only in whole ligands, so a solid may be favoured within a window too. Of several, the one that gains most for each of its atoms is named, though another may be more stable. All four functionals put every checked deposition from a halide, a carbonyl or RuO4 too far uphill, by about half of its enthalpy's mean size, so a lack of growth, or etching, may be false even where they agree.", "doubt": "Up to 400 °C the film is etched as MoBr3 in only some functionals (375 to 400 °C in RPBE), so that may be their error. At 375 °C that gas's vapour pressure is about 1e-4 Pa in rev-vdW-DF2, 1e-6 Pa in r²SCAN+rVV10, 1e-5 Pa in optB88-vdW and 1e7 Pa in RPBE.", "rev-vdW-DF2": {"outcomes": {"50 °C": "no growth of Mo, with solid MoBr2 favoured", "75 to 400 °C": "no growth of Mo, with solid MoN favoured", "425 °C": "no growth of Mo, with solid Mo2N favoured", "450 to 650 °C": "unlimited growth"}, "°C": [100, 150, 200, 250, 300, 350, 400], "Mo in a cycle": [0, 0, 0, 0, 0, 0.02, 0.054], "Mo from the precursor alone": [0, 0, 0, 0, 0, 0.02, 0.054], "at_400_°C_where_the_cycles_give_no_growth": {"left_on_each_nm2": {"N*": 8.7, "Br*": 7.2}, "most_limiting_step": "2 Br* → Br2(g), in the dose and purge of MoBr4. Its barrier on the bare face is 5.62 eV. Made ten times faster both ways, it raises the growth a few cycles later from 0.054 to 0.2, the most of 10 tried that pile up no residue. Over the last 20 of 200 more cycles the mean growth is 0.2 with that haste, and 0.054 without."}}, "r²SCAN+rVV10": {"outcomes": {"50 to 75 °C": "no growth of Mo, with solid MoBr2 favoured", "100 to 475 °C": "no growth of Mo, with solid MoN favoured", "500 to 525 °C": "no growth of Mo", "550 to 650 °C": "unlimited growth"}, "°C": [100, 150, 200, 250, 300, 350, 400], "Mo in a cycle": [0, 0, 0, 0, 0, 0, 0], "Mo from the precursor alone": [0, 0, 0, 0, 0, 0, 0], "at_400_°C_where_the_cycles_give_no_growth": {"left_on_each_nm2": {"N*": 10, "Br*": 7.2}, "most_limiting_step": "Br* → Br(g), in the dose and purge of MoBr4. Its barrier on the bare face is 4.24 eV. Made ten times faster both ways, it raises the growth a few cycles later from 0.00014 to 0.0011, the most of 14 tried that pile up no residue. Over the last 20 of 200 more cycles the mean growth is 0.0011 with that haste, and 0.00014 without."}}, "optB88-vdW": {"outcomes": {"50 °C": "no growth of Mo, with solid MoBr2 favoured", "75 to 400 °C": "no growth of Mo, with solid MoN favoured", "425 to 450 °C": "no growth of Mo, with solid Mo2N favoured", "475 °C": "unlimited growth, with solid MoBr2 favoured", "500 to 650 °C": "unlimited growth"}, "°C": [100, 150, 200, 250, 300, 350, 400], "Mo in a cycle": [0, 0, 0, 0, 0, 0.0088, 0.022], "Mo from the precursor alone": [0, 0, 0, 0, 0, 0.0088, 0.022], "at_400_°C_where_the_cycles_give_no_growth": {"left_on_each_nm2": {"N*": 8.1, "Br*": 7.2}, "most_limiting_step": "2 Br* → Br2(g), in the dose and purge of MoBr4. Its barrier on the bare face is 5.60 eV. Made ten times faster both ways, it raises the growth a few cycles later from 0.022 to 0.096, the most of 13 tried that pile up no residue. Over the last 20 of 200 more cycles the mean growth is 0.096 with that haste, and 0.022 without."}}, "RPBE": {"outcomes": {"50 to 350 °C": "no growth of Mo", "375 to 650 °C": "etching"}, "°C": [100, 150, 200, 250, 300, 350, 400], "Mo in a cycle": [0, 0, 0, 0, 0, -0.1, -1.0], "Mo from the precursor alone": [0, 0, 0, 0, 0, -0.1, -1.0], "at_350_°C_where_the_cycles_give_no_growth": {"left_on_each_nm2": {"N*": 8.0, "Br*": 7.1}}}, "rev-vdW-DF2, if every adsorbate crowds every other": {"50 to 125 °C": "no growth of Mo, with solid MoBr2 favoured", "150 to 300 °C": "no growth of Mo", "325 to 425 °C": "no growth of Mo, with solid MoN favoured", "450 to 500 °C": "unlimited growth, with solid MoN favoured", "525 to 650 °C": "unlimited growth"}, "rev-vdW-DF2, if a metal atom can join or leave the film with one halogen, as at a kink": {"50 °C": "no growth of Mo, with solid MoBr2 favoured", "75 to 400 °C": "no growth of Mo, with solid MoN favoured", "425 °C": "no growth of Mo, with solid Mo2N favoured", "450 to 650 °C": "unlimited growth"}}, "one_simulated_cycle": {"about": "Cycle 5 of rev-vdW-DF2's simulation at 400 °C, on each nm². Only the largest amounts are given.", "doses": [{"dose": "MoBr4", "gases_given_off_less_taken_up": {"N2(g)": 0.18, "Br2(g)": 0.11, "MoBr4(g)": -0.056}, "left_after_its_purge": {"N*": 8.3, "Br*": 7.2}}, {"dose": "NH3", "gases_given_off_less_taken_up": {"H2(g)": 2.5, "NH3(g)": -1.7, "N2(g)": 0.65}, "left_after_its_purge": {"N*": 8.7, "Br*": 7.2}}]}, "simulated_window_up_to_400_°C": {"rev-vdW-DF2": "none", "r²SCAN+rVV10": "none", "optB88-vdW": "none", "RPBE": "none", "agreement": "No functional has one.", "rev-vdW-DF2, if every adsorbate crowds every other": "none", "rev-vdW-DF2, if the steps whose tops weren't found have no barrier": "none", "rev-vdW-DF2, if a metal atom can join or leave the film with one halogen, as at a kink": "none"}}